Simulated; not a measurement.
{"formula": "TlNiTeO6", "space_group": "P4_2nm", "property": "Bader charges", "method": {"name": "r²SCAN+U (U = 2.4 eV on Ni), with Bader's analysis of the density", "program": "our DFT code", "known_error": "In our tests on over 100 crystals, our DFT code's and VASP's mean charges of an element differed by 0.01 e in the median, and by about 0.3 e at most, in perchlorates, where our DFT code's match a calculation with all the electrons."}, "notes": ["Sites are numbered by element in the order of the structure's list, and are given only where an element's atoms differ by 0.05 e or more.", "A Bader charge is not an oxidation state: in a salt it's usually smaller, and in an alloy it also counts how the atoms share the space.", "Our own script averages the atoms' charges, and gives any maximum of the density on a bond between two like atoms of a non-metal or metalloid to those atoms.", "The values leave out spin–orbit coupling.", "The remaining notes are on the crystal's structure and ground state.", "In our tests on oxides of divalent Mn or Ni, the gap in r²SCAN with a U was mostly too narrow, by up to 1.8 eV.", "r²SCAN+U can choose the wrong magnetic order, or give one to a crystal that really has none."], "caution": "The crystal's structure or ground state is in some doubt; see the notes after the results.", "structure": {"cell": {"a": 4.784, "c": 9.376}, "sites": [["Tl", "2a", 0, 0, 0], ["Ni", "2a", 0, 0, 0.3338], ["Te", "2a", 0, 0, 0.667], ["O", "4c", 0.1732, 0.1732, 0.5007], ["O", "4c", 0.1976, 0.1976, 0.812], ["O", "4c", 0.21, 0.21, 0.1768]], "relaxed_in": "r²SCAN+U (U = 2.4 eV on Ni)", "starting_structure": "a calculated one from the Alexandria database"}, "values": {"mean_charges_e": {"Tl": 1.77, "Ni": 1.5, "Te": 3.41, "O": -1.11}, "charges_of_unlike_sites_e": {"O1": -1.08, "O2": -1.14, "O3": -1.12}, "mean_basin_volumes_Å3": {"Tl": 14.5, "Ni": 8.3, "Te": 8.8, "O": 12.6}}, "ground_state": {"method": "r²SCAN+U", "program": "our DFT code", "energy_above_hull_meV_per_atom": 120, "magnetic_order": "antiferromagnetic"}, "notes_on_the_results": {"notes": ["The remaining notes are on the crystal's structure and ground state.", "The ground state's band edges weren't searched for again with spin–orbit coupling, so its gap with that may be too wide."]}, "run_times": {"this_property": ["Our DFT code, r²SCAN+U single point with Bader charges (36 atoms, 256 k-points, spin-polarised): 47 s on 16 vCPUs (AMD EPYC)."]}}